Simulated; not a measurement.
{"formula": "ZnCrF6", "space_group": "R-3", "property": "band gap and magnetic moments under pressure", "method": {"name": "r²SCAN+U (U = 1 eV on Cr), from cells of slightly less and more volume with the shape and atoms relaxed, at 0 K", "program": "dft", "known_error": "In our tests of r²SCAN on nine mostly stiff crystals without moments, the gap's dE/d ln V was on average 1.0 eV from the measured one and its dE/dP 7 meV per GPa, though a soft crystal's error per GPa can be many times that, and those tests say nothing of a magnet's slopes."}, "notes": ["The remaining notes are on the crystal's structure and ground state.", "In our tests on five chlorides and bromides, the gap in r²SCAN with a U was up to 1.5 eV too narrow. We have tested no fluoride, whose gap may be several eV too narrow.", "r²SCAN+U can choose the wrong magnetic order, or give one to a crystal that really has none."], "caution": "Some of these results are doubtful; see the notes after them.", "structure": {"cell": {"a": 4.98, "c": 13.337}, "sites": [["Zn", "3a", 0, 0, 0], ["Cr", "3b", 0, 0, 0.5], ["F", "18f", 0.0198, 0.3843, 0.2462]], "relaxed_in": "r²SCAN+U (U = 1 eV on Cr)", "starting_structure": "a calculated one from the Materials Project"}, "values": {"gap_slope_with_pressure_meV_per_GPa": -23.3, "gap_slope_with_log_volume_eV": 0.67, "least_direct_gap_slope_with_log_volume_eV": 1.17, "log_moment_slope_with_log_volume": 0.01, "hydrostatic_bulk_modulus_GPa": 28.6}, "ground_state": {"method": "r²SCAN+U", "program": "dft", "energy_above_hull_meV_per_atom": 0, "band_gap_eV": 1.01, "magnetic_order": "ferromagnetic"}, "notes_on_the_results": {"notes": ["With 2% less and more volume (steps of 0.02 in ln V), and the shape and atoms relaxed, in the same magnetic order, the pressure changes by +0.61 and −0.53 GPa, which is a bulk modulus of 28.6 GPa. Each 1% of volume changes a by 0.51% and c by −0.03%.", "The r²SCAN+U gap changes by −14 meV when squeezed and by +13 meV when stretched, so dE/d ln V is 0.67 eV and dE/dP is −23.3 meV per GPa.", "The least direct gap changes by −23 meV when squeezed and by +23 meV when stretched, so its dE/d ln V is 1.17 eV and its dE/dP is −40.8 meV per GPa.", "The integral of the spin density's size, which is 0.27 μB per atom, changes by −0.02% when squeezed and by +0.03% when stretched, so d ln m/d ln V is 0.01. The net moment doesn't change.", "A slope of under 1 eV in the volume is within the method's error, so even its sign is unsure."]}, "run_times": {"this_property": ["r²SCAN+U relaxation in a fixed cell, 5 runs (8 atoms, 432 k-points, spin-polarised): from 10 s (1 step) to 18 s (4 steps) on 16 vCPUs (AMD EPYC), summing to 67 s.", "r²SCAN+U single point with band energies (8 atoms, 432 k-points, bands at 40 k-points, spin-polarised): 23 s on 4 vCPUs (AMD EPYC).", "r²SCAN+U single point with band energies, 2 runs (8 atoms, 432 k-points, bands at 41 k-points, spin-polarised): 7 to 10 s each on 16 vCPUs (AMD EPYC).", "Together these used 24 vCPU-minutes."]}}